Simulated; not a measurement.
{"formula": "Hf2ZrNiPd3As4", "space_group": "Pm", "property": "orbital make-up of the electronic states", "method": {"name": "r²SCAN, with Löwdin's projections of the states", "program": "our DFT code", "known_error": "In our tests on 61 crystals, our DFT code and VASP agreed within 0.05 eV on a centre and 1 point on a share nine times in ten, but another choice of orbitals often changes a share by 10 to 60% of itself, and typically moves a centre by 0.1 eV, or by 0.3 for an early metal's d and 0.7 for a metal's p."}, "notes": ["Our DFT code projects the states on free atoms' orbitals, made orthogonal by Löwdin's method, and our own script averages over energy, so counts and shares are approximate.", "A shell's centre is the mean energy of the middle 80% of its filled states, over all its element's atoms, and its marks are the means around their 10% and 90% points. Its count includes its share of the bonds, so a formally empty shell has one too.", "Energies are from the Fermi level, and states are counted down to −12 eV, or −17 for Hf 5d, Zr 4d, As 4s and As 4p. A shell may have gaps between its marks, so its centre is a mean and needn't be a level. Weight in a distant band can pull a mark far out, and the centre too.", "Densities of states are of both spins, and are converged to about 5%, except beside narrow peaks and in dips. Those at the Fermi level are averaged over about 0.1 eV, so beside a steep edge they take in its tail.", "The rest of the states lies in shells that aren't named, such as most elements' outer s, or in no orbital, as between the atoms. Most metals' empty p shells aren't projected on, so their neighbours' counts and shares take in part of that weight.", "These states are calculated without spin–orbit coupling, which would split Hf 5d."], "values": {"filled_shells": {"Hf 5d": {"electrons_per_atom": 3.1, "centre_eV": -3.24, "lower_mark_eV": null, "upper_mark_eV": -0.8}, "Zr 4d": {"electrons_per_atom": 3.0, "centre_eV": -2.97, "lower_mark_eV": -7.4, "upper_mark_eV": -0.7}, "Ni 3d": {"electrons_per_atom": 8.9, "centre_eV": -2.03, "lower_mark_eV": -3.7, "upper_mark_eV": -0.9}, "Pd 4d": {"electrons_per_atom": 9.2, "centre_eV": -3.71, "lower_mark_eV": -5.6, "upper_mark_eV": -1.7}, "As 4s": {"electrons_per_atom": 1.5, "centre_eV": -12.12, "lower_mark_eV": -13.1, "upper_mark_eV": -7.6}, "As 4p": {"electrons_per_atom": 3.7, "centre_eV": -4.22, "lower_mark_eV": -6.5, "upper_mark_eV": -1.2}}, "states_at_the_fermi_level_per_eV_per_atom": 0.087, "mean_states_per_eV_per_atom_in_ranges_from_the_fermi_level": {"−1.5 to 0 eV": 0.57, "−0.3 to 0 eV": 0.13, "0 to 0.3 eV": 0.12, "0 to 1.5 eV": 0.44}, "shares_at_the_fermi_level_percent": {"Hf 5d": 29, "As 4p": 22, "Pd 4d": 17, "Zr 4d": 14, "Ni 3d": 11, "As 4s": 1, "the rest": 5}, "states_at_the_fermi_level_per_eV_per_atom_of_its_element": {"Hf 5d": 0.14, "Zr 4d": 0.13, "Ni 3d": 0.1, "Pd 4d": 0.056, "As 4s": 0.003, "As 4p": 0.053}}, "structure": {"cell": {"a": 6.552, "b": 3.859, "c": 7.641, "beta": 91.61}, "sites": [["Hf", "1a", 0, 0, 0], ["Hf", "1a", 0.4943, 0, 0.1244], ["Zr", "1b", 0.5684, 0.5, 0.4993], ["Ni", "1b", 0.1893, 0.5, 0.2513], ["Pd", "1a", 0.3966, 0, 0.7455], ["Pd", "1a", 0.8947, 0, 0.3782], ["Pd", "1b", 0.6724, 0.5, 0.8736], ["As", "1a", 0.2801, 0, 0.4236], ["As", "1a", 0.8133, 0, 0.6913], ["As", "1b", 0.2694, 0.5, 0.9415], ["As", "1b", 0.7924, 0.5, 0.1889]], "relaxed_in": "r²SCAN", "starting_structure": "a calculated one from the Open Quantum Materials Database"}, "ground_state": {"method": "r²SCAN", "program": "our DFT code", "energy_above_hull_meV_per_atom": 20, "magnetic_order": "none"}, "notes_on_the_results": {"notes": ["Part of Hf 5d lies far down, among the s bands, which pull its lower mark down to −8.6 eV, so that isn't given as a value.", "Within 1.5 eV of the Fermi level the density of states, per eV and atom and averaged over about 0.1 eV, is highest (0.84) at −0.95 eV. Within 1.5 eV of the Fermi level it is lowest (0.085) at −0.05 eV."]}, "run_times": {"this_property": ["Our DFT code, r²SCAN single point with density of states (11 atoms, 270 k-points, 1,530-point k-mesh for the density of states): 1.9 min on 16 vCPUs (AMD EPYC)."]}}